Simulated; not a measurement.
{"formula": "Ti5TaCo6", "space_group": "Immm", "property": "relaxed structure and formation energy", "method": {"name": "r²SCAN", "program": "dft", "known_error": "On magnetic metals in our tests, it missed measured formation enthalpies by 0.08 eV per atom and volumes by 2% on average. Its competing phases and elements may have used any of our builds. Put on one zero, their energies agreed within 0.13 meV per atom in nine of ten, but about one magnetic run in fifty ended in another state."}, "notes": ["A learned potential took the relaxation's first steps, and DFT finished it. No distortion of lower symmetry was looked for, except any that an order of spins or orbitals brings, so the crystal may be unstable against one.", "The values with spin–orbit coupling rest on a further run, with no atom moved and the spins started along c. All the others leave it out.", "The hull is built from a list of measured and predicted phases of these elements, in the same method. Most of those were relaxed by a learned potential and then loosely by DFT, which in a few left the potential's cell as it was.", "In our tests the cohesive energies of 22 transition metals missed by 0.4 eV per atom on average, and a compound carries its elements' errors in proportion.", "The states at the Fermi level are averaged over about 0.1 eV.", "A label such as Ti1 counts that element's sites, in the structure's order.", "The formation energy is relative to ω-Ti (lower in r²SCAN than its usual form), bcc Ta and ferromagnetic fcc Co (lower in r²SCAN than its usual form).", "Our list of phases has no other structure of this formula, so none was compared.", "r²SCAN puts the magnetic metals Cr, Fe and Co too low in energy beside many of their compounds, so one that has been made can seem unstable, most of all where that element is among its competing phases. In our tests, the formation energies of CoSb, Co₂P, Zr₂Co, HfCo₂, FeGe, FeSi and Cr₃Si lay about 0.1 to 0.2 eV per atom above measured ones, but those of Pt's alloys with Cr or Fe (CrPt₃, FePt, FePt₃ and Fe₃Pt) lay about as far below.", "r²SCAN can give a metal moments that are too large, or that the real one lacks, and can choose the wrong order."], "structure": {"cell": {"a": 4.244, "b": 6.01, "c": 12.728}, "sites": [["Ti", "2a", 0, 0, 0], ["Ti", "4i", 0, 0, 0.3326], ["Ti", "4j", 0.5, 0, 0.1671], ["Ta", "2d", 0.5, 0, 0.5], ["Co", "4h", 0, 0.2538, 0.5], ["Co", "8l", 0, 0.2483, 0.1674]], "relaxed_in": "r²SCAN", "before_relaxation": {"source": "a guess, made by putting other elements into a known structure and scaling its cell", "space_group": "Immm", "cell": {"a": 4.028, "b": 6.692, "c": 11.785}, "sites": [["Ti", "2a", 0, 0, 0], ["Ti", "4i", 0, 0, 0.3605], ["Ti", "4j", 0.5, 0, 0.1852], ["Ta", "2d", 0.5, 0, 0.5], ["Co", "4h", 0, 0.2831, 0.5], ["Co", "8l", 0, 0.2308, 0.1667]]}}, "values": {"formation_energy_eV_per_atom": -0.365, "energy_above_hull_meV_per_atom": 9, "cohesive_energy_eV_per_atom": 5.34, "band_gap_eV": 0.0, "states_at_fermi_level_per_eV_per_atom": 0.63, "unenhanced_sommerfeld_coefficient_mJ_per_K2_per_mol_of_atoms": 1.49, "density_g_per_cm3": 7.92, "volume_Å3_per_atom": 13.53, "magnetic_order": "ferromagnetic", "kind_of_order_is_decided_in_this_method": true, "net_moment_μB_per_formula_unit": 6.39, "formation_energy_with_spin_orbit_eV_per_atom": -0.367, "band_gap_with_spin_orbit_eV": 0.0, "states_at_fermi_level_with_spin_orbit_per_eV_per_atom": 0.63, "dimensions_of_bonding": 3, "is_polar": false, "nearest_neighbours_Å": {"Ti–Co": 2.58, "Ta–Co": 2.61}, "neighbours": {"Ti1": "8 Co (4 at 2.59 and 4 at 2.60 Å), 4 Ti at 3.00 Å and 2 Ta at 3.01 Å", "Ti2": "8 Co (2 at 2.58, 4 at 2.61 and 2 at 2.62 Å), 4 Ti (2 at 2.99 and 2 at 3.01 Å) and 2 Ta at 3.01 Å", "Ti3": "8 Co at 2.59 Å and 6 Ti (2 at 2.99, 2 at 3.00 and 2 at 3.01 Å)", "Ta": "8 Co at 2.61 Å and 6 Ti at 3.01 Å", "Co1": "6 Ti (4 at 2.59 and 2 at 2.62 Å), 2 Ta at 2.61 Å and 6 Co (1 at 2.96, 4 at 3.01 and 1 at 3.05 Å)", "Co2": "7 Ti at 2.58 to 2.61 Å, 1 Ta at 2.61 Å and 6 Co at 2.98 to 3.03 Å"}, "lowest_mixture_of_other_formulas": [{"formula": "TiCo", "space_group": "Pm-3m", "share_of_atoms": 0.833, "formation_energy_eV_per_atom": -0.408, "structure_is_from": "the Materials Project"}, {"formula": "TaCo", "space_group": "Pm-3m", "share_of_atoms": 0.167, "formation_energy_eV_per_atom": -0.207, "structure_is_from": "the Materials Project"}], "energy_above_that_mixture_meV_per_atom": 9}, "run_times": {"relaxation_and_ground_state": ["The learned potential PET-OMat, first guess at the structure, which DFT may not use (12 atoms): 9 s on 4 vCPUs (Intel Xeon).", "r²SCAN single point (12 atoms, 72 k-points, spin-polarised): 44 s on 4 vCPUs (Intel Xeon).", "r²SCAN single point (12 atoms, 300 k-points, spin-polarised, light settings): 26 s on 16 vCPUs (Intel Xeon).", "r²SCAN relaxation, 6 runs (spin-polarised): from 15 s (12 atoms, 243 k-points, 4 steps) to 81 s (24 atoms, 135 k-points, 6 steps) on 16 vCPUs, summing to 4.8 min.", "r²SCAN single point, 6 runs (12 atoms, 243 k-points, light settings): from 12 s to 69 s (spin-polarised) on 4 vCPUs (Intel Xeon), summing to 4.1 min.", "r²SCAN single point, 22 runs (spin-polarised): from 9 s (12 atoms, 300 k-points, light settings) to 84 s (24 atoms, 200 k-points, light settings) on 16 vCPUs, summing to 12 min.", "r²SCAN single point with band energies (12 atoms, 540 k-points, bands at 210 k-points, spin-polarised): 35 s on 16 vCPUs (Intel Xeon).", "r²SCAN single point with density of states (12 atoms, 135 k-points, 1,080-point k-mesh for the density of states, spin-polarised): 22 s on 16 vCPUs (Intel Xeon).", "r²SCAN+SOC single point with density of states (12 atoms, 135 k-points, 1,080-point k-mesh for the density of states): 74 s on 16 vCPUs (Intel Xeon).", "Together these used 5.5 vCPU-hours."]}}